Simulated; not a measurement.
{"material": "amorphous La₅₃Hf₄₇ oxide", "family": "amorphous high-κ oxides", "design": {"base": "Hf", "second": "La", "second_percent": 53, "third": null, "third_percent": 0, "fourth": null, "fourth_percent": 0, "nitrogen": 0}, "nominal_atomic_percent": {"Hf": 17.18, "La": 19.38, "O": 63.44}, "method": "One cell of this glass, which learned potentials quenched from the melt and DFT then relaxed. One cell's values scatter about the glass's. Springs kept the hot anions from pairing. So fast a quench leaves more disorder than a real glass has, and the composition may really crystallise or unmix. VASP then calculated the cells in r²SCAN+rVV10 at one k-point, without spin. A cell counts as relaxed if no force is over 0.15 eV/Å. A learned potential proposes how the ions follow a strain or a field, and directions in which it slides are pinned. That can leave one cell's modulus a fifth too high. The moduli are Voigt's averages, an upper bound. Neighbours are counted within 1.32 times the cation's usual distance to its three nearest anions, and their means are over the cations. The mean bond length averages each kind of bond's median. The formation energy is from the elements' crystals and molecules, whose runs had their own cutoff and k-meshes, with no correction. The electrons' responses are plain r²SCAN's. The spectrum is of independent electrons on a finer mesh, with the empty bands raised by HSE06's shift. Tauc's line is fitted where α is 30,000 to 200,000 per cm, and no gap is given where it ends well below the cells' lowest transitions. The index is at 633 nm, from ε∞ in a finite field, with that spectrum's dispersion.", "check_against_measurements": {"summary": "Against measurements on dense films and bulk glasses of oxides and oxynitrides, this method's mean error, and its root-mean-square error in a change, were: density 1% low and 5% (45 cases); Young's modulus 18% low and 21% (29 cases); index 1% high and 3% (34 cases); dielectric constant κ 3% low and 37% (76 cases); Tauc gap 13% low and 23% (31 cases, and 1 with no value). Over amorphous materials of all sorts, they were 1% high and 2% for 50 bond lengths, and 1% high and 13% for 53 coordination numbers. No formation energy or thermal conductivity was compared.", "properties": {"density": {"bar": "met", "least_change_taken_as_resolved": "12%"}, "Young's modulus": {"bar": "missed, with an error in a change of 21% (23% among films), against a bar of 11% and 64% for predicting no change", "least_change_taken_as_resolved": "26%"}, "refractive index": {"bar": "missed, with an error in a change of 4.1% among films, against a bar of 3.5% and 19% for predicting no change", "least_change_taken_as_resolved": "7%"}, "dielectric constant κ": {"bar": "missed, with an error in a change of 37% (45% among films), against a bar of 15% and 90% for predicting no change", "least_change_taken_as_resolved": "57%"}, "Tauc gap": {"bar": "missed, with an error in a change of 23%, against a bar of 9% and 39% for predicting no change", "least_change_taken_as_resolved": "26%"}, "mean bond length": {"bar": "missed, with an error in a change of 2.7% among films, against a bar of 2% and 22% for predicting no change", "least_change_taken_as_resolved": "4%"}, "mean coordination number": {"bar": "missed, with an error in a change of 13% (15% among films), against a bar of 10% and 69% for predicting no change", "least_change_taken_as_resolved": "17%"}}}, "known_limit": "In the comparison with measurements, five of nine films with much La or Zr had a calculated κ of 1.6 to 1.8 times the measured one, though two of LaLuO₃ had a third too little. So a rise in κ that comes from adding either may not be real.", "atoms_in_the_cell": {"Hf": 18, "La": 20, "O": 66}, "density_g_per_cm3": 7.423, "youngs_modulus_gpa": 113.237, "mean_coordination": 6.368, "mean_bond_length_angstrom": 2.306, "formation_energy_ev_per_atom": -3.768, "static_dielectric_constant": 19.905, "refractive_index": 2.041, "tauc_gap_ev": 5.424, "bulk_modulus_gpa": 108.219, "shear_modulus_gpa": 42.711, "electronic_dielectric_constant": 4.044, "hse06_gap_between_levels_at_gamma_ev": 5.087, "failures": [], "structure_from_the_learned_potential": {"cubic_cell_side_angstrom": 11.657, "positions_angstrom": {"Hf": [[6.977, 5.255, 9.03], [5.923, 4.598, 0.367], [0.601, 9.688, 8.023], [3.39, 2.355, 10.477], [1.418, 8.428, 2.328], [7.496, 2.101, 8.775], [1.141, 2.782, 1.67], [4.9, 1.27, 1.756], [6.259, 10.527, 7.572], [1.038, 11.193, 3.391], [3.189, 2.134, 4.328], [0.656, 6.028, 7.978], [5.84, 7.097, 5.997], [11.533, 8.172, 10.929], [9.636, 10.388, 1.791], [9.797, 1.973, 3.693], [0.557, 3.616, 5.695], [7.738, 7.801, 3.775]], "La": [[2.192, 5.536, 11.223], [0.02, 2.122, 9.168], [9.858, 0.112, 6.329], [8.699, 2.524, 0.464], [1.707, 11.102, 11.527], [6.699, 11.206, 4.289], [6.13, 10.842, 10.945], [9.01, 5.004, 5.759], [4.918, 8.716, 1.854], [11.387, 7.695, 5.183], [6.301, 3.879, 3.573], [3.738, 8.536, 9.144], [8.054, 7.321, 11.614], [3.491, 0.637, 7.553], [8.914, 8.348, 7.77], [3.646, 4.563, 7.139], [3.445, 9.258, 5.383], [10.584, 5.443, 2.367], [9.577, 11.156, 10.074], [2.849, 5.575, 3.644]], "O": [[5.416, 8.617, 7.336], [10.427, 1.6, 10.913], [7.924, 7.504, 5.94], [4.984, 11.028, 6.004], [0.229, 3.985, 7.756], [9.244, 1.352, 8.309], [10.799, 3.007, 2.04], [8.495, 9.644, 3.301], [1.186, 7.846, 7.246], [4.178, 3.895, 4.775], [11.125, 10.172, 0.032], [5.167, 1.533, 3.771], [10.526, 2.481, 5.606], [10.626, 8.955, 9.283], [7.55, 9.983, 9.132], [6.262, 2.631, 1.316], [2.443, 10.19, 1.905], [9.469, 6.837, 3.824], [11.05, 4.916, 4.694], [4.993, 5.152, 2.045], [3.165, 2.232, 2.179], [10.747, 9.54, 6.585], [6.945, 7.588, 1.958], [0.703, 6.822, 3.259], [2.136, 0.952, 9.606], [1.657, 5.337, 6.061], [5.729, 5.772, 7.553], [8.377, 9.881, 0.303], [7.656, 0.992, 10.555], [2.346, 2.452, 6.233], [7.933, 4.909, 0.859], [2.592, 0.211, 4.494], [5.873, 8.667, 4.393], [4.222, 0.846, 11.508], [9.188, 0.667, 2.025], [10.483, 6.458, 7.053], [4.025, 2.738, 8.668], [6.734, 5.892, 4.54], [1.533, 7.744, 0.439], [0.903, 0.734, 1.719], [6.033, 6.104, 10.696], [0.248, 6.382, 9.957], [8.338, 6.603, 9.287], [1.417, 9.348, 4.37], [3.937, 6.809, 5.548], [10.278, 7.308, 0.579], [1.534, 9.295, 9.876], [1.57, 3.002, 11.251], [11.489, 11.552, 8.33], [11.075, 0.341, 4.183], [3.231, 7.739, 2.953], [7.807, 3.869, 7.727], [4.096, 4.07, 11.226], [4.745, 8.912, 11.22], [5.677, 11.081, 1.875], [1.357, 4.81, 1.619], [11.382, 9.649, 2.575], [6.961, 3.574, 10.228], [6.22, 0.932, 7.888], [2.612, 5.845, 8.827], [7.854, 10.441, 6.362], [4.713, 10.656, 9.031], [8.677, 3.684, 3.66], [2.471, 10.178, 7.365], [8.32, 1.073, 4.682], [1.437, 3.107, 3.819]]}}, "structure_relaxed_by_dft": {"cubic_cell_side_angstrom": 11.638, "positions_angstrom": {"Hf": [[6.928, 5.248, 9.018], [5.929, 4.59, 0.377], [0.594, 9.671, 8.012], [3.391, 2.359, 10.446], [1.419, 8.416, 2.32], [7.473, 2.105, 8.768], [1.136, 2.779, 1.663], [4.895, 1.267, 1.753], [6.246, 10.5, 7.563], [1.043, 11.175, 3.385], [3.186, 2.12, 4.316], [0.653, 6.016, 7.979], [5.814, 7.074, 5.986], [11.526, 8.149, 10.916], [9.617, 10.362, 1.788], [9.791, 1.972, 3.685], [0.561, 3.607, 5.676], [7.729, 7.793, 3.781]], "La": [[2.186, 5.509, 11.204], [0.033, 2.123, 9.137], [9.842, 0.126, 6.325], [8.694, 2.528, 0.471], [1.701, 11.091, 11.494], [6.698, 11.189, 4.27], [6.118, 10.834, 10.922], [8.997, 4.98, 5.767], [4.929, 8.681, 1.859], [11.405, 7.654, 5.178], [6.297, 3.855, 3.577], [3.75, 8.492, 9.144], [8.027, 7.329, 11.561], [3.491, 0.641, 7.534], [8.903, 8.336, 7.748], [3.628, 4.56, 7.108], [3.444, 9.258, 5.38], [10.521, 5.433, 2.362], [9.559, 11.135, 10.066], [2.847, 5.561, 3.625]], "O": [[5.375, 8.61, 7.302], [10.431, 1.603, 10.893], [7.882, 7.49, 5.94], [4.988, 11.024, 5.992], [0.234, 3.985, 7.74], [9.228, 1.378, 8.29], [10.777, 3.001, 2.029], [8.473, 9.633, 3.295], [1.194, 7.831, 7.251], [4.18, 3.871, 4.784], [11.109, 10.14, 0.038], [5.159, 1.525, 3.763], [10.499, 2.496, 5.61], [10.602, 8.936, 9.276], [7.539, 9.938, 9.114], [6.266, 2.633, 1.326], [2.441, 10.186, 1.895], [9.464, 6.847, 3.844], [11.038, 4.908, 4.675], [4.988, 5.149, 2.053], [3.154, 2.219, 2.176], [10.742, 9.532, 6.563], [6.959, 7.551, 1.962], [0.697, 6.804, 3.222], [2.149, 0.953, 9.58], [1.631, 5.344, 6.039], [5.67, 5.79, 7.563], [8.349, 9.863, 0.301], [7.646, 0.994, 10.541], [2.334, 2.446, 6.22], [7.958, 4.911, 0.838], [2.599, 0.194, 4.494], [5.865, 8.658, 4.373], [4.235, 0.861, 11.48], [9.178, 0.661, 2.027], [10.461, 6.446, 7.051], [4.034, 2.755, 8.642], [6.723, 5.857, 4.554], [1.547, 7.722, 0.429], [0.893, 0.734, 1.716], [6.01, 6.102, 10.681], [0.232, 6.353, 9.951], [8.312, 6.573, 9.248], [1.421, 9.321, 4.344], [3.916, 6.796, 5.521], [10.25, 7.316, 0.586], [1.538, 9.275, 9.862], [1.571, 3.003, 11.22], [11.454, 11.526, 8.348], [11.082, 0.372, 4.204], [3.223, 7.731, 2.944], [7.746, 3.872, 7.699], [4.11, 4.056, 11.229], [4.777, 8.873, 11.2], [5.655, 11.054, 1.875], [1.361, 4.797, 1.614], [11.361, 9.648, 2.58], [6.95, 3.569, 10.224], [6.193, 0.916, 7.908], [2.607, 5.836, 8.823], [7.845, 10.427, 6.355], [4.698, 10.618, 9.018], [8.67, 3.687, 3.634], [2.438, 10.192, 7.332], [8.306, 1.085, 4.669], [1.437, 3.102, 3.805]]}}, "run_times": ["melt and quench on the learned potential PET-MAD-S 1.6 (with VASP's single points, to correct its pressure), 6 runs (96 to 104 atoms): 5,594 to 16,414 s each on 4 vCPUs (AMD EPYC, Intel Xeon).", "r²SCAN+rVV10 relaxation in VASP, 6 runs (96 to 104 atoms): 722 to 2,689 s each on 16 vCPUs (AMD EPYC).", "r²SCAN response to a field in VASP, 4 runs (101 to 104 atoms): 2,859 to 4,791 s each on 16 vCPUs (AMD EPYC, Intel Xeon).", "r²SCAN response to a field in VASP (again, by damped steps, as the Born charges had missed their sum rule) (101 atoms): 3,139 s on 16 vCPUs (AMD EPYC).", "r²SCAN+rVV10 force constants in VASP, 4 runs (101 to 104 atoms): 1,064 to 2,738 s each on 16 vCPUs (AMD EPYC, Intel Xeon).", "r²SCAN+rVV10 elastic constants in VASP, 6 runs (96 to 104 atoms): 2,030 to 4,405 s each on 16 vCPUs (AMD EPYC, Intel Xeon).", "HSE06 levels in VASP, 4 runs (101 to 104 atoms): 314 to 857 s each on 16 vCPUs (AMD EPYC).", "r²SCAN optical spectrum in VASP, 4 runs (101 to 104 atoms): 1,034 to 2,179 s each on 16 vCPUs (AMD EPYC)."]}